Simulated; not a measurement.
{"formula": "Zr2GaSn", "space_group": "P2_1/m", "property": "electric field gradients and quadrupole couplings", "method": {"name": "r²SCAN", "program": "dft", "known_error": "In our tests on 74 crystals, 83 quadrupole couplings of various elements lay typically 10% from the measured ones, and within 25% four times in five, though small ones can be far off."}, "notes": ["The gradients are for atoms at rest. Vzz is the tensor's principal value of largest size. A coupling is the size of eQVzz/h, for the isotope's tabulated quadrupole moment Q (Stone, IAEA, INDC(NDS)-0833, 2021). A site's number counts its element's sites in the structure's order.", "Spin–orbit coupling is left out, which can move the gradients at and beside Sn. In our tests it moved some heavy elements' by next to nothing, and Bi's in Bi₂Se₃ by over half."], "caution": "Some of these results are doubtful; see the notes after them.", "structure": {"cell": {"a": 5.652, "b": 3.998, "c": 7.95, "beta": 110.14}, "sites": [["Zr", "2e", 0.1928, 0.25, 0.4213], ["Zr", "2e", 0.7301, 0.25, 0.937], ["Ga", "2e", 0.1155, 0.25, 0.7961], ["Sn", "2e", 0.6149, 0.25, 0.2911]], "relaxed_in": "r²SCAN", "starting_structure": "a calculated one from the Alexandria database"}, "values": {"sites": {"Zr1": {"Vzz_1e21_V_per_m2": -1.68, "asymmetry": 0.84, "isotope": "91Zr", "quadrupole_coupling_size_MHz": 7.13, "highest_NQR_line_MHz": 1.94}, "Zr2": {"Vzz_1e21_V_per_m2": 1.01, "asymmetry": 0.82, "isotope": "91Zr", "quadrupole_coupling_size_MHz": 4.31, "highest_NQR_line_MHz": 1.17}, "Ga": {"Vzz_1e21_V_per_m2": -4.09, "asymmetry": 0.61, "Vzz_axis": "at 86° to its shortest bond (to Sn)", "isotope": "69Ga", "quadrupole_coupling_size_MHz": 16.9, "highest_NQR_line_MHz": 8.96}, "Sn": {"Vzz_1e21_V_per_m2": -6.73, "asymmetry": 0.38}}}, "ground_state": {"method": "r²SCAN", "program": "dft", "energy_above_hull_meV_per_atom": 57, "magnetic_order": "none"}, "notes_on_the_results": {"notes": ["By Löwdin's projections, Ga's p orbital along the axis of Vzz holds 0.94 electrons, and the two across it 0.81 each on average. These counts move charge from anions to cations, so they compare only between sites with like neighbours, and to about 0.03 electron. In our tests an imbalance of under 0.2 electron followed the gradient poorly.", "At Zr1, Zr2 and Sn, a coarser mesh of k-points may change the gradient by up to a quarter, or by 0.04 × 10²¹ V/m² where it is small.", "Where the asymmetry is near 1, Vzz's sign and axis say little."]}, "run_times": {"this_property": ["r²SCAN single point with electric field gradients, 2 runs (8 atoms): 15 s (1,080 k-points) and 40 s (2,376 k-points) on 16 vCPUs.", "r²SCAN single point (8 atoms, 540 k-points): 22 s on 16 vCPUs (Intel Xeon).", "Together these used 21 vCPU-minutes."]}}